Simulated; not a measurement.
{"formula": "SrCo6O11", "space_group": "P6_3/mmc", "property": "Bader charges", "method": {"name": "r²SCAN+U (U = 2.3 eV on Co), with Bader's analysis of the density", "program": "our DFT code", "known_error": "In our tests on over 100 crystals, our DFT code's and VASP's mean charges of an element differed by 0.01 e in the median, and by about 0.3 e at most, in perchlorates, where our DFT code's match a calculation with all the electrons."}, "notes": ["Sites are numbered by element in the order of the structure's list, and are given only where an element's atoms differ by 0.05 e or more.", "A Bader charge is not an oxidation state: in a salt it's usually smaller, and in an alloy it also counts how the atoms share the space.", "Our own script averages the atoms' charges, and gives any maximum of the density on a bond between two like atoms of a non-metal or metalloid to those atoms.", "The remaining notes are on the crystal's structure and ground state.", "In our tests on oxides, the gap in r²SCAN with a U missed measured ones by 0.5 eV on average, and was about as often too wide as too narrow.", "r²SCAN+U can choose the wrong magnetic order, or give one to a crystal that really has none."], "values": {"mean_charges_e": {"Sr": 1.65, "Co": 1.58, "O": -1.01}, "charges_of_unlike_sites_e": {"Co1": 1.39, "Co2": 1.54, "Co3": 1.67, "O1": -0.96, "O2": -1.1, "O3": -0.99}, "mean_basin_volumes_Å3": {"Sr": 15.3, "Co": 7.3, "O": 10.3}}, "structure": {"cell": {"a": 5.594, "c": 12.728}, "sites": [["Sr", "2c", "1/3", "2/3", 0.25], ["Co", "2d", "1/3", "2/3", 0.75], ["Co", "4e", 0, 0, 0.1498], ["Co", "6g", 0.5, 0, 0], ["O", "4f", "1/3", "2/3", 0.5781], ["O", "6h", 0.8574, 0.7148, 0.25], ["O", "12k", 0.176, 0.352, 0.0781]], "relaxed_in": "r²SCAN+U (U = 2.3 eV on Co)", "starting_structure": "a calculated one from the Materials Project"}, "ground_state": {"method": "r²SCAN+U", "program": "our DFT code", "energy_above_hull_meV_per_atom": 40, "magnetic_order": "antiferromagnetic", "kind_of_order_is_decided_in_this_method": false}, "notes_on_the_results": {"notes": ["The remaining notes are on the crystal's structure and ground state.", "Another structure of this formula, one from the Materials Project in space group P6_3/mmc, which starts out like the crystal and relaxes to a lower minimum, lies 15 meV per atom below the crystal."]}, "run_times": {"this_property": ["Our DFT code, r²SCAN+U single point with Bader charges (72 atoms, 60 k-points, spin-polarised): 14 min on 16 vCPUs (AMD EPYC)."]}}